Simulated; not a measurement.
{"formula": "Tl3PaPu3S8", "space_group": "R-3m", "property": "electric field gradients and quadrupole couplings", "method": {"name": "r²SCAN+rVV10", "program": "dft", "known_error": "In our tests on 74 crystals, none a known magnet or with a U, 83 quadrupole couplings lay typically 10% from the measured ones, but small ones can be far off, and in four salts with nearly degenerate d orbitals Fe's Mössbauer splittings were mostly 1.6 to 3 times too large."}, "notes": ["The gradients are for atoms at rest. Vzz is the tensor's principal value of largest size. A coupling is the size of eQVzz/h, for the isotope's tabulated quadrupole moment Q (Stone, IAEA, INDC(NDS)-0833, 2021). A site's number counts its element's sites in the structure's order.", "Spin–orbit coupling is left out, which can move the gradients at and beside Tl, Pa and Pu. In our tests it moved some heavy elements' by next to nothing, and Bi's in Bi₂Se₃ by over half.", "We haven't compared a gradient at Tl with measurement, so the known error doesn't cover it.", "The gradients are those of the magnetic state, whose order, uneven filling of the orbitals or slight distortion can give a site a gradient or an asymmetry that the structure's symmetry forbids. Where it makes a site's atoms differ, the largest is given. An NQR line leaves out the hyperfine field of that order, which would split it.", "The remaining notes are on the crystal's structure and ground state.", "Few compounds of Pa have been made, so a missing competing phase is likelier than usual.", "A partly filled 5f shell has several states in r²SCAN, and a calculation can end in one that is up to 0.1 eV per atom above the lowest, with another gap and another ranking of the magnetic orders.", "The ground state's moments on protactinium and plutonium are the spins alone, without the orbital moments that spin–orbit coupling brings. The real moments on protactinium and plutonium, and their order, may be quite different, or they may vanish.", "r²SCAN puts the filled 5f levels of protactinium and plutonium too high and the empty ones too low, so the real gap may be much wider than r²SCAN's.", "r²SCAN+rVV10 can choose the wrong magnetic order, or give one to a crystal that really has none."], "caution": "The crystal's structure or ground state is in some doubt; see the notes after the results.", "structure": {"cell": {"a": 8.19, "c": 22.161}, "sites": [["Tl", "9d", 0.5, 0, 0.5], ["Pa", "3a", 0, 0, 0], ["Pu", "9e", 0.5, 0, 0], ["S", "6c", 0, 0, 0.2671], ["S", "18h", 0.1615, 0.8385, 0.0661]], "relaxed_in": "r²SCAN+rVV10", "starting_structure": "a calculated one from the Alexandria database"}, "values": {"sites": {"Tl": {"Vzz_1e21_V_per_m2": -6.13, "asymmetry": 0.26}, "Pa": {"Vzz_1e21_V_per_m2": null}, "Pu": {"Vzz_1e21_V_per_m2": null}, "S1": {"Vzz_1e21_V_per_m2": 1.4, "asymmetry": 0.0, "Vzz_axis": "along c", "isotope": "33S", "quadrupole_coupling_size_MHz": 2.35, "highest_NQR_line_MHz": 1.17}, "S2": {"Vzz_1e21_V_per_m2": -2.3, "asymmetry": 0.69, "Vzz_axis": "towards a neighbouring Pa", "isotope": "33S", "quadrupole_coupling_size_MHz": 3.86, "highest_NQR_line_MHz": 2.07}}}, "ground_state": {"method": "r²SCAN+rVV10", "program": "dft", "energy_above_hull_meV_per_atom": 36, "magnetic_order": "antiferromagnetic", "kind_of_order_is_decided_in_this_method": false}, "notes_on_the_results": {"notes": ["In 10²¹ V/m², Vzz comes out as +16.3 (asymmetry 0.00) at Pa and +19.7 (asymmetry 0.53) at Pu. That isn't given as a value, since the f shell may be partly filled, and this calculation can't be relied on for which of its orbitals are filled.", "By Löwdin's projections, S1's p orbital along the axis of Vzz holds 1.51 electrons, and the two across it 1.53 each on average; S2's p orbital along the axis of Vzz holds 1.54 electrons, and the two across it 1.51 each on average. These counts move charge from anions to cations, so they compare only between sites with like neighbours, and to about 0.03 electron. In our tests an imbalance of under 0.2 electron followed the gradient poorly.", "The remaining notes are on the crystal's structure and ground state.", "The magnetic order is undecided, since the lowest states are too close to rank with confidence.", "The ground state's band edges weren't searched for again with spin–orbit coupling, so its gap with that may be too wide."]}, "run_times": {"this_property": ["r²SCAN+rVV10 single point with electric field gradients (30 atoms, 49 k-points, spin-polarised): 2.1 min on 16 vCPUs (Intel Xeon).", "r²SCAN+rVV10 single point (30 atoms, 49 k-points, spin-polarised): 2.4 min on 16 vCPUs (Intel Xeon).", "Together these used 72 vCPU-minutes."]}}